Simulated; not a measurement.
{"formula": "RbCr2SnO8", "space_group": "C2/m", "property": "relaxed structure and formation energy", "method": {"name": "r²SCAN+U (U = 1 eV on Cr)", "program": "dft", "known_error": "On oxides and halides with a U in our tests, it missed measured formation enthalpies by 0.03 eV per atom and volumes by 1% on average. Its competing phases and elements may have used any of our builds. Put on one zero, their energies agreed within 0.13 meV per atom in nine of ten, but about one magnetic run in fifty ended in another state."}, "notes": ["A learned potential took the relaxation's first steps, and DFT finished it. No distortion of lower symmetry was looked for, except any that an order of spins or orbitals brings, so the crystal may be unstable against one.", "The values with spin–orbit coupling rest on a further run, with no atom moved and the spins started along c. All the others leave it out.", "The hull is built from a list of measured and predicted phases of these elements, in the same method. Most of those were relaxed by a learned potential and then loosely by DFT, which in a few left the potential's cell as it was.", "The energies of the metals with a U, and of O₂, F₂ and Cl₂, each have a shift that is fitted to measured formation enthalpies.", "The states at the Fermi level are averaged over about 0.1 eV.", "A label such as O1 counts that element's sites, in the structure's order.", "The formation energy is relative to bcc Rb, Cr's fitted energy, grey Sn and O₂'s fitted energy.", "Our list of phases has no other structure of this formula, so none was compared.", "r²SCAN+U can choose the wrong magnetic order, or give one to a crystal that really has none."], "caution": "Some of these results are doubtful; see the notes after them.", "structure": {"cell": {"a": 8.681, "b": 5.611, "c": 8.174, "beta": 96.79}, "sites": [["Rb", "2a", 0, 0, 0], ["Cr", "4i", 0.3827, 0, 0.7021], ["Sn", "2c", 0, 0, 0.5], ["O", "4i", 0.2361, 0, 0.5484], ["O", "4i", 0.3186, 0, 0.8772], ["O", "8j", 0.0102, 0.2513, 0.3183]], "relaxed_in": "r²SCAN+U (U = 1 eV on Cr)", "before_relaxation": {"source": "a calculated one from the Alexandria database", "space_group": "C2/m", "cell": {"a": 8.948, "b": 5.684, "c": 8.334, "beta": 95.39}, "sites": [["Rb", "2a", 0, 0, 0], ["Cr", "4i", 0.3758, 0, 0.7017], ["Sn", "2c", 0, 0, 0.5], ["O", "4i", 0.2311, 0, 0.5531], ["O", "4i", 0.3132, 0, 0.8785], ["O", "8j", 0.0181, 0.2506, 0.3201]]}}, "values": {"formation_energy_eV_per_atom": -1.834, "energy_above_hull_meV_per_atom": 81, "band_gap_eV": 0.0, "states_at_fermi_level_per_eV_per_atom": 0.24, "unenhanced_sommerfeld_coefficient_mJ_per_K2_per_mol_of_atoms": 0.57, "density_g_per_cm3": 3.66, "volume_Å3_per_atom": 16.47, "magnetic_order": "ferromagnetic", "kind_of_order_is_decided_in_this_method": false, "net_moment_μB_per_formula_unit": 1.0, "formation_energy_with_spin_orbit_eV_per_atom": -1.832, "band_gap_with_spin_orbit_eV": 0.0, "states_at_fermi_level_with_spin_orbit_per_eV_per_atom": 0.24, "dimensions_of_bonding": 3, "is_polar": false, "nearest_neighbours_Å": {"Cr–O": 1.6, "Sn–O": 2.04, "Rb–O": 2.95}, "neighbours": {"Rb": "10 O (4 at 2.95, 2 at 3.05 and 4 at 3.31 Å)", "Cr": "4 O (1 at 1.60, 1 at 1.68 and 2 at 1.70 Å) [CrO₄ tetrahedron]", "Sn": "6 O (2 at 2.04 and 4 at 2.06 Å) [SnO₆ octahedron, angles 87 to 93°]", "O1": "1 Cr at 1.68 Å and 1 Sn at 2.04 Å (Cr–O–Sn 143°)", "O2": "1 Cr at 1.60 Å and 3 Rb (1 at 3.05 and 2 at 3.31 Å)", "O3": "1 Cr at 1.70 Å, 1 Sn at 2.06 Å (Cr–O–Sn 135°) and 1 Rb at 2.95 Å"}, "shortest_distances_of_other_pairs_Å": {"Cr–Sn": 3.47, "Rb–Cr": 3.77}, "lowest_mixture_of_other_formulas": [{"formula": "RbCr3O8", "space_group": "C2/m", "share_of_atoms": 0.5, "formation_energy_eV_per_atom": -1.958, "structure_is_from": "the Materials Project"}, {"formula": "SnO2", "space_group": "P4_2/mnm", "share_of_atoms": 0.25, "formation_energy_eV_per_atom": -1.968, "structure_is_from": "the Materials Project"}, {"formula": "Rb2Cr2O7", "space_group": "C2/c", "share_of_atoms": 0.229, "formation_energy_eV_per_atom": -1.94, "structure_is_from": "the Materials Project"}, {"formula": "O2", "share_of_atoms": 0.021}], "energy_above_that_mixture_meV_per_atom": 81}, "notes_on_the_results": {"notes": ["Through its 4 O, Cr shares corners with 3 Sn. Through its 6 O, Sn shares corners with 6 Cr. That count leaves out Rb.", "The magnetic order is undecided, since the lowest states are too close to rank with confidence.", "Occupations of the d shells' natural orbitals, out of 1 for each spin, with U = 1 eV on Cr: Cr, majority 0.71, 0.45, 0.43 × 2, 0.40 and minority 0.41, 0.40, 0.39, 0.37, 0.31.", "The electrons with a U may settle in several states, and this is the lowest that a search found in this cell.", "Its Fermi level lies about 0.5 eV above a gap of about 1.9 eV, with 1 electron between them for every 12 atoms.", "The crystal comes out as a metal with its U, which suits insulators: a U favours moments, and an order of charges or orbitals that would open a gap can be missed."]}, "run_times": {"relaxation_and_ground_state": ["The learned potential PET-OMat, first guess at the structure, which DFT may not use (12 atoms): 7 s on 4 vCPUs (AMD EPYC).", "r²SCAN+U single point, 5 runs (12 atoms): from 8 s (30 k-points, spin-polarised, light settings) to 20 s (48 k-points, spin-polarised) on 4 vCPUs (Intel Xeon), summing to 68 s.", "r²SCAN+U single point, 25 runs (spin-polarised): from 8 s (12 atoms, 144 k-points, light settings) to 3.0 min (48 atoms, 120 k-points) on 16 vCPUs, summing to 11 min.", "r²SCAN+U search for the lowest filling of the orbitals, 2 runs (12 atoms, 18 k-points, spin-polarised, light settings): 8 to 86 s each on 4 vCPUs (Intel Xeon).", "r²SCAN+U relaxation, 2 runs (spin-polarised): 29 s (12 atoms, 196 k-points, 7 steps) and 1.9 min (48 atoms, 30 k-points, 5 steps) on 16 vCPUs (Intel Xeon).", "r²SCAN+U single point with band energies, 2 runs (12 atoms, 480 k-points, spin-polarised): 27 s (bands at 327 k-points) and 29 s (bands at 25 k-points) on 16 vCPUs (Intel Xeon).", "r²SCAN+U single point with density of states (12 atoms, 108 k-points, 864-point k-mesh for the density of states, spin-polarised): 19 s on 16 vCPUs (Intel Xeon).", "r²SCAN+U+SOC single point with density of states (12 atoms, 108 k-points, 864-point k-mesh for the density of states): 67 s on 16 vCPUs (Intel Xeon).", "Together these used 4.4 vCPU-hours."]}}